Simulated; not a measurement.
{"formula": "InSb", "space_group": "F-43m", "property": "an insulator's quasiparticle gap, as photoemission measures it", "method": {"name": "G₀W₀, starting from the crystal as relaxed in r²SCAN+rVV10", "program": "dft", "settings": {"start": "r²SCAN"}, "as_run": ["G₀W₀ from r²SCAN, by the DFT code, on the structure that r²SCAN+rVV10 relaxed in the DFT code, with the screening's full dependence on frequency and without spin–orbit coupling or phonons."], "by_quantity": ["band gap, least direct gap: G₀W₀ from r²SCAN"], "in_general": "One step of many-body perturbation theory corrects a starting functional's band edges for screened exchange and correlation. Excitons, phonons and spin–orbit coupling, which usually lower absorption edges, are left out. Started from r²SCAN it averaged 0.1 eV above 24 simple solids' measured gaps, and started from HSE06 0.3, scattering by 0.2. From r²SCAN, shallow filled d levels left gaps too narrow, by 1.4 eV in CuCl and 0.5 in ZnO, probably partly because our basis is incomplete. The DFT code calculates the quasiparticle levels. Our own scripts extrapolate them in plane waves and k-points, interpolate the corrections onto the crystal's denser bands, and for heavy atoms may estimate spin–orbit coupling from its effect in r²SCAN."}, "notes": ["G₀W₀ from r²SCAN, by the DFT code, on the structure that r²SCAN+rVV10 relaxed in the DFT code, with the screening's full dependence on frequency and without spin–orbit coupling or phonons."], "caution": "Some of these results are doubtful; see the notes after them.", "structure": {"cell": {"a": 6.522}, "sites": [["In", "4a", 0, 0, 0], ["Sb", "4c", 0.25, 0.25, 0.25]], "relaxed_in": "r²SCAN+rVV10", "starting_structure": "a measured one from the Crystallography Open Database"}, "values": {"band_gap_by_G₀W₀_from_r²SCAN_in_eV": 0.25, "least_direct_gap_by_G₀W₀_from_r²SCAN_in_eV": 0.25, "excess_of_the_least_direct_gap_over_the_band_gap_by_G₀W₀_from_r²SCAN_in_eV": 0}, "notes_on_the_results": {"notes": ["Band gap by G₀W₀: 0.25 eV, direct, at Γ.", "In r²SCAN without rVV10, G₀W₀'s two edge states lie 0.12 eV apart. With bare exact exchange in place of r²SCAN's exchange and correlation they would lie 4.7 eV apart, so screening takes back 4.4 eV. The quasiparticles' weights Z are 0.76 at the top and 0.78 at the bottom.", "Convergence: 125 k-points, with the screening and the empty bands cut off at 100 eV, give an unconverged 0.37 eV. Extrapolating the mesh, from 64 and 125 points, changes that by −0.02 eV. Extrapolating the basis, by runs with harder PAW files and cutoffs of up to 600 eV on a coarser mesh, changes it by −0.10 eV. The numerical error is about ±0.06 eV, mostly from the basis.", "So narrow a gap in r²SCAN screens too strongly, and one step of GW from it is unreliable. Spin–orbit coupling on In and Sb can narrow the gap by tenths of an eV or more where their p or d states form a band edge, above all a degenerate one. It leaves r²SCAN with little or no gap, so its effect isn't estimated."], "on_the_method": {"caveats": ["So narrow a gap in r²SCAN screens too strongly, and one step of GW from it is unreliable.", "The numerical error is about ±0.06 eV, mostly from the basis."], "uncertainty_of_the_calculation": {"band gap": "0.06 eV"}}}, "run_times": {"this_calculation": ["G₀W₀@r²SCAN quasiparticle energies with their ground state, 6 runs (2 atoms): from 3 s (2×2×2 k-mesh, 171 bands, 100 eV screening cutoff) to 9.7 min (3×3×3 k-mesh, 1,281 bands, 400 eV screening cutoff) on 4 vCPUs (Intel Xeon), summing to 12 min.", "G₀W₀@r²SCAN quasiparticle energies with their ground state (2 atoms, 3×3×3 k-mesh, 2,335 bands, 600 eV screening cutoff): 28 min on 16 vCPUs (Intel Xeon).", "r²SCAN+rVV10 single point with band energies (2 atoms, 7×7×7 k-mesh, bands at 12 k-points): 3 s on 4 vCPUs (AMD EPYC).", "r²SCAN single point, 2 runs (2 atoms): 2 s (5×5×5 k-mesh) and 2 s (8×8×8 k-mesh) on 4 vCPUs (Intel Xeon).", "r²SCAN single point with band energies, 4 runs (2 atoms, 7×7×7 k-mesh): from 2 s (bands at 2 k-points) to 3 s (bands at 72 k-points) on 4 vCPUs (Intel Xeon), summing to 9 s.", "r²SCAN+SOC single point with band energies (2 atoms, 6×6×6 k-mesh, with a search for the band edges over many further k-points): 9 s on 4 vCPUs (Intel Xeon).", "Together these used 8.2 vCPU-hours."]}}